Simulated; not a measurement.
{"formula": "LaBiO2S", "space_group": "P2_1/m", "property": "spin–orbit splittings at the band edges", "method": {"name": "r²SCAN with spin–orbit coupling", "program": "dft", "known_error": "In our tests on 11 semiconductors with no atom heavier than tellurium, r²SCAN's split-off energies were typically 5% under the measured ones (in Carrier and Wei, arXiv:cond-mat/0403409), while its gaps are usually too narrow, and its spin splittings have had only one test against measurement (Sakano et al., arXiv:1205.3005)."}, "notes": ["The bands, and so the gap, were made self-consistent with spin–orbit coupling, with no atom moved.", "The crystal has an inversion, which with time reversal keeps every level twofold, so no band's spins are split.", "Coordinates of k are in the reciprocal axes of the conventional cell.", "The remaining notes are on the crystal's structure and ground state.", "Without spin–orbit coupling, the gap in r²SCAN of a compound of Pb, Bi or Po can be far wider than the real one, as it is in PbTe and Bi₂Te₃.", "With spin–orbit coupling a gap in r²SCAN is usually too narrow, so it needn't be nearer the real one than the gap without."], "values": {"r²SCAN_gap_without_the_coupling_eV": 2.88, "r²SCAN_gap_with_the_coupling_eV": 2.52, "valence_top_at": "zone-boundary point k = (0, 0, 0.5)", "conduction_bottom_at": "near k = (0.25, 0.33, 0.25)", "valence_spin_splitting_meV": 0, "valence_spin_splitting_coefficient_α_eV_Å": 0, "conduction_spin_splitting_meV": 0, "conduction_spin_splitting_coefficient_α_eV_Å": 0}, "structure": {"cell": {"a": 6.617, "b": 4.132, "c": 7.788, "beta": 106.93}, "sites": [["La", "2e", 0.2023, 0.25, 0.4309], ["Bi", "2e", 0.1867, 0.25, 0.919], ["O", "2e", 0.9801, 0.25, 0.1033], ["O", "2e", 0.9846, 0.25, 0.6383], ["S", "2e", 0.5616, 0.25, 0.2874]], "relaxed_in": "r²SCAN", "starting_structure": "a calculated one from the Alexandria database"}, "ground_state": {"method": "r²SCAN", "program": "dft", "energy_above_hull_meV_per_atom": 43, "magnetic_order": "none"}, "notes_on_the_results": {"notes": ["Without the coupling, neither edge is a threefold level that lies clear of the other bands, so no split-off energy is given."]}, "run_times": {"this_property": ["r²SCAN+SOC single point with band energies (10 atoms, 50 k-points, with a search for the band edges over many further k-points): 14 s on 16 vCPUs (AMD EPYC)."]}}